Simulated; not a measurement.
{"formula": "NaCuCl2", "space_group": "Pnma", "property": "refractive index and optical absorption", "method": {"name": "r²SCAN by independent particles, moved to HSE06's gap, without excitons, local fields, phonons or spin–orbit coupling", "program": "dft", "known_error": "In our tests on 54 crystals with direct gaps over 1.2 eV, it missed the refractive index measured below the gap by 3% on average, while Abbe numbers were about a quarter too high, and absorption near the edge was often only half the measured."}, "notes": ["The onsets rest on HSE06's gap, which is too narrow in such halides, and leave out excitons, which lower a real edge and so take back part of that error. In our tests on five, that gap lay from 1.5 eV under the measured edge of absorption to 0.3 above it.", "The remaining notes are on the crystal's structure and ground state.", "r²SCAN binds monovalent Cu in halides too weakly against divalent Cu and the metal, by 0.3 to 0.5 eV for each Cu atom in our tests against measurement. So it makes the real CuCl, CuBr and CuI unstable, and halides with less Cu too stable.", "r²SCAN puts Cu's and Ag's filled d levels too high, so such a compound's gap is typically 1 to 2 eV too narrow, and can close."], "caution": "The crystal's structure or ground state is in some doubt; see the notes after the results.", "structure": {"cell": {"a": 14.01, "b": 4.017, "c": 6.471}, "sites": [["Na", "4c", 0.132, 0.25, 0.0181], ["Cu", "4c", 0.3879, 0.25, 0.0189], ["Cl", "4c", 0.2916, 0.25, 0.2723], ["Cl", "4c", 0.4654, 0.25, 0.737]], "relaxed_in": "r²SCAN", "starting_structure": "a calculated one from the Alexandria database"}, "values": {"refractive_index_at_long_wavelengths": 1.71, "electronic_permittivity": 2.91, "refractive_index_at_589_nm": 1.74, "refractive_index_at_589_nm_by_polarisation": {"along a": 1.74, "along b": 1.7, "along c": 1.77}, "birefringence_at_long_wavelengths": 0.065, "birefringence_at_589_nm": 0.065, "abbe_number": 35, "onset_of_direct_absorption_at_1_per_μm_eV": 4.93, "onset_above_band_gap_eV": 0.66, "onset_of_direct_absorption_at_10_per_μm_eV": 5.64, "direct_absorption_at_589_nm_per_μm": 0, "efficiency_of_an_ideal_solar_cell_0.5_μm_thick_by_direct_absorption_percent": 0.0}, "ground_state": {"method": "r²SCAN", "program": "dft", "energy_above_hull_meV_per_atom": 51, "magnetic_order": "none"}, "notes_on_the_results": {"notes": ["Every transition is moved up by 1.22 eV, which makes the least direct gap 4.28 eV, as in HSE06. That is also its band gap.", "The transition across r²SCAN's least direct gap, at Γ, is forbidden or nearly so: its Kane energy 2|p|²/m is under 0.01 eV. The first transition at that point whose mean Kane energy is 1 eV or more lies 2.29 eV higher.", "Direct absorption that is under 1 per μm, but can still matter in a thick piece, begins at the least direct gap of 4.28 eV.", "Some polarisation reaches 1 per μm at 4.88 eV, and at 5.10 eV all of them do, a spread of 0.22 eV. By axis, it is first reached at 4.90 eV along a, 4.88 eV along b and 5.10 eV along c.", "Up to 11 eV, the mean ε₂, smoothed by 0.1 eV, has peaks of 2.0 at 6.1 eV, 2.5 at 7.4 eV and 3.5 at 10.2 eV.", "The remaining notes are on the crystal's structure and ground state.", "The crystal's relaxation moved far from the starting structure."]}, "run_times": {"this_property": ["HSE06 single point with band energies (16 atoms, 18 k-points, bands at 7 k-points): 22 s on 16 vCPUs (Intel Xeon).", "r²SCAN single point with independent-particle optics (16 atoms, 48 k-points, 24-point k-mesh for the optics, 152 bands, k·p interpolation between the k-points): 2.5 min on 4 vCPUs (Intel Xeon).", "r²SCAN single point with independent-particle optics (16 atoms, 48 k-points, 1 k-point for the optics, 31 empty bands): 36 s on 4 vCPUs (Intel Xeon).", "Together these used 18 vCPU-minutes."]}}